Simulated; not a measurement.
{"formula": "MoFe2", "space_group": "Fd-3m", "property": "plasma frequency and Fermi velocity", "method": {"name": "r²SCAN", "program": "The DFT code and BoltzTraP2 26.3.1", "known_error": "In our tests on 28 metals, its plasma frequencies missed the measured ones by 13% in the median and were mostly too high, most of all in the magnets Fe and FeSn, at 1.7 and 2.6 times the measured."}, "notes": ["BoltzTraP2 interpolated the bands from 104 irreducible k-points. The sums over the Fermi surface are at 300 K, without spin–orbit coupling. The plasma frequency is Drude's, unscreened. All electrons are taken to have one mean free path λ, which isn't calculated. Correlations that make electrons heavier are left out.", "These are the figures of the magnetic order that is given, and can change much with that order.", "The remaining notes are on the crystal's structure and ground state.", "r²SCAN puts the magnetic metals Cr, Fe and Co too low in energy beside many of their compounds, so one that has been made can seem unstable, most of all where that element is among its competing phases.", "r²SCAN can give a metal moments that are too large, or that the real one lacks, and can choose the wrong order."], "caution": "The crystal's structure or ground state is in some doubt; see the notes after the results.", "values": {"plasma_frequency_eV": 4.21, "rms_fermi_velocity_1e5_m_per_s": 2.89, "resistivity_times_mean_free_path_1e-16_ohm_m2": 8.89, "spin_polarisation_of_current_percent": 25}, "structure": {"origin_choice": 2, "cell": {"a": 6.78}, "sites": [["Mo", "8a", 0.125, 0.125, 0.125], ["Fe", "16d", 0.5, 0.5, 0.5]], "relaxed_in": "r²SCAN", "starting_structure": "a calculated one from the Open Quantum Materials Database"}, "ground_state": {"method": "r²SCAN", "program": "dft", "energy_above_hull_meV_per_atom": 149, "magnetic_order": "ferromagnetic"}, "notes_on_the_results": {"notes": ["The mean plasma frequency is 3.33 eV for the majority spin and 2.58 eV for the minority spin, which add in squares. In these sums the two spins have 0.71 and 0.34 states per eV and atom, with root-mean-square velocities of 2.78 and 3.10 × 10⁵ m/s. With one relaxation time, the current's spin polarisation is 25%, in favour of the majority spin.", "The remaining notes are on the crystal's structure and ground state.", "Another structure of this formula, one from the Materials Project in space group P6_3/mmc, lies 8 meV per atom below the crystal."]}, "run_times": {"this_property": ["r²SCAN single point with band energies, 2 runs (6 atoms, 12×12×12 k-mesh, spin-polarised): 15 s (bands at 45 k-points) and 19 s (bands at 104 k-points) on 4 vCPUs (Intel Xeon).", "r²SCAN single point with band energies (6 atoms, 12×12×12 k-mesh, bands at 320 k-points, spin-polarised): 15 s on 16 vCPUs (Intel Xeon).", "BoltzTraP2, band interpolation and Boltzmann transport, 2 runs (6 atoms): 9 s (10 bands, 45 irreducible k-points) and 9 s (11 bands, 104 irreducible k-points) on 4 vCPUs (AMD EPYC).", "Together these used 7.5 vCPU-minutes."]}}